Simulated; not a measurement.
{"formula": "La2YSi2", "space_group": "P4/mbm", "property": "electric field gradients and quadrupole couplings", "method": {"name": "r²SCAN", "program": "dft", "known_error": "In our tests on 74 crystals, none a known magnet or with a U, 83 quadrupole couplings lay typically 10% from the measured ones, but small ones can be far off, and in four salts with nearly degenerate d orbitals Fe's Mössbauer splittings were mostly 1.6 to 3 times too large."}, "notes": ["The gradients are for atoms at rest. Vzz is the tensor's principal value of largest size. A coupling is the size of eQVzz/h, for the isotope's tabulated quadrupole moment Q (Stone, IAEA, INDC(NDS)-0833, 2021).", "The gradients are those of the magnetic state, whose order, uneven filling of the orbitals or slight distortion can give a site a gradient or an asymmetry that the structure's symmetry forbids. Where it makes a site's atoms differ, the largest is given. An NQR line leaves out the hyperfine field of that order, which would split it."], "caution": "Some of these results are doubtful; see the notes after them.", "structure": {"cell": {"a": 7.717, "c": 4.545}, "sites": [["La", "4g", 0.1766, 0.6766, 0], ["Y", "2b", 0, 0, 0.5], ["Si", "4h", 0.3867, 0.8867, 0.5]], "relaxed_in": "r²SCAN", "starting_structure": "a guess, made by putting other elements into another crystal's structure, and relaxing or resizing it with learned potentials"}, "values": {"sites": {"La": {"Vzz_1e21_V_per_m2": 11.2, "asymmetry": 0.1, "Vzz_axis": "at right angles to c", "isotope": "139La", "quadrupole_coupling_size_MHz": 55.9, "highest_NQR_line_MHz": 12.0}, "Y": {"Vzz_1e21_V_per_m2": 6.48, "asymmetry": 0.0}, "Si": {"Vzz_1e21_V_per_m2": 2.67, "asymmetry": 0.11}}}, "ground_state": {"method": "r²SCAN", "program": "dft", "energy_above_hull_meV_per_atom": 0, "magnetic_order": "ferromagnetic", "kind_of_order_is_decided_in_this_method": false}, "notes_on_the_results": {"notes": ["Among the atoms of La, Vzz lies along 2 different directions.", "At Y and Si, a coarser mesh of k-points may change the gradient by up to a quarter, or by 0.04 × 10²¹ V/m² where it is small.", "The remaining notes are on the crystal's structure and ground state.", "The magnetic order is undecided, since the lowest states are too close to rank with confidence. DFT often gives a metal weak moments that the real one lacks, so this one's may not be real."]}, "run_times": {"this_property": ["r²SCAN single point with electric field gradients, 2 runs (10 atoms, spin-polarised): 29 s (686 k-points) and 74 s (1,458 k-points) on 16 vCPUs (AMD EPYC)."]}}